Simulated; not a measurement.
{"formula": "RbAs", "space_group": "P2_12_12_1", "property": "piezoelectric response", "method": {"name": "r²SCAN+rVV10, from the Berry phases and stresses of strained cells, the Born charges and the vibrations at Γ, at 0 K, with the response to a field in r²SCAN", "program": "dft", "known_error": "In our tests of r²SCAN on three crystals like wurtzite, d₃₃ was 2 to 20% from the measured one, and a soft crystal's coefficients, or those whose electrons' and atoms' parts largely cancel, can be much further off."}, "notes": ["The coefficients are the independent ones of one domain, in Voigt's notation, with x along a and y in the plane of a and b. e is for a held strain, and d for a free crystal. Both change sign in the inverted crystal."], "caution": "Some of these results are doubtful; see the notes after them.", "structure": {"cell": {"a": 6.56, "b": 6.88, "c": 11.98}, "sites": [["Rb", "4a", 0.0959, 0.1122, 0.4153], ["Rb", "4a", 0.1723, 0.3378, 0.78], ["As", "4a", 0.0913, 0.5727, 0.5286], ["As", "4a", 0.1738, 0.1811, 0.1086]], "relaxed_in": "r²SCAN+rVV10", "starting_structure": "a measured one from the Crystallography Open Database"}, "values": {"largest_longitudinal_e_C_per_m2": 0.1, "largest_longitudinal_d_pC_per_N": 3.2, "largest_shear_d_pC_per_N": 16.7, "size_of_hydrostatic_d_pC_per_N": 0.0, "largest_longitudinal_g_mV_m_per_N": 36.2, "largest_thickness_coupling_k2_percent": 0.4, "largest_shear_thickness_coupling_k2_percent": 2.4, "largest_clamped_film_e31f_C_per_m2": 0.23, "largest_harvesting_figure_GPa": 0.64, "e_C_per_m2": {"e14": 0.08, "e25": 0.22, "e36": -0.05}, "d_pC_per_N": null, "elastic_constants_GPa": {"C11": 38.3, "C12": 11.1, "C13": 12.2, "C22": 29.3, "C23": 11.5, "C33": 29.6, "C44": 6.8, "C55": 13.5, "C66": 4.5}}, "ground_state": {"method": "r²SCAN+rVV10", "program": "dft", "energy_above_hull_meV_per_atom": 0, "magnetic_order": "none"}, "notes_on_the_results": {"notes": ["Strain coefficients, for a free crystal, as calculated but too unsure to count: d₁₄ = 11.2, d₂₅ = 16.7 and d₃₆ = −11.5 pC/N.", "The longitudinal e is largest in size along (x, y, z) = (0.58, 0.58, 0.58), at +0.10 C/m². Of that, 0.00 comes from the electrons with the atoms held, and +0.10 from the atoms' shifts.", "A plate's most nearly longitudinal thickness vibration has a coupling k² of up to 0.4%, with the plate's normal along (x, y, z) = (0.53, 0.63, 0.56). Along it, the static permittivity with the cell held is 9.7, and the stiffness against stretching is 29 GPa. A shear thickness vibration's k² is up to 2.4%, with the normal along (x, y, z) = (0.61, 0.79, 0.00). Its motion is along (x, y, z) = (0.00, 0.00, 1.00), with an e of 0.15 C/m² in size and a stiffness at zero field of 9.3 GPa. The static permittivity along that normal is 10.3.", "In a film that its substrate holds in the plane, the transverse coefficient e₃₁,f, which is the charge on its faces for a stretch in the plane, is up to 0.22 C/m² in size, with the film's normal along b. With that normal, e₃₁,f is −0.22 C/m² for a stretch along (x, y, z) = (0.71, 0.00, −0.71), against +0.22 for one across that. Of the −0.22, −0.11 comes from the electrons with the atoms held, and −0.11 from the atoms' shifts, to which the vibration at 98 cm⁻¹ (55% Rb and 45% As, by kinetic energy) gives −0.11. The harvesting figure e₃₁,f²/ε is up to 0.64 GPa, with the normal along b, where the film's relative permittivity is 9.0.", "The strain coefficients d are too unsure to count one by one, since together they would change by more than a quarter with C₁₁, C₂₂, … C₆₆ each 1 GPa stiffer and the vibrations stiffer by their likely error. Most of that change comes from the vibrations, the lowest of which is at 26 cm⁻¹. The largest longitudinal d is less sensitive, and is 3.2 pC/N in size, with the field along (x, y, z) = (0.58, 0.58, 0.58). A plate's largest voltage coefficient g is less sensitive, and is 36.2 mV m/N in size, with the field along (x, y, z) = (0.53, 0.58, 0.61). The largest shear coefficient is less sensitive, and is 16.7 pC/N in size, with the field along b. The crystal isn't polar, so an equal pressure on all sides gives no polarisation.", "The remaining notes are on the crystal's structure and ground state.", "At its size, the gap in r²SCAN+rVV10 is typically 20 to 40% too narrow, by our tests, and can be under half the real one."]}, "run_times": {"this_property": ["r²SCAN+rVV10 finite-difference Γ-point phonons with their ground state (16 atoms, 48 k-points): 2.4 min on 16 vCPUs (AMD EPYC).", "r²SCAN DFPT permittivity and Born charges with their ground state (16 atoms, 48 k-points, further k-points of its own for the field's response): 3.3 min on 4 vCPUs (Intel Xeon 6975P-C).", "r²SCAN+rVV10 single point with Berry-phase polarisation (16 atoms, 196 k-points): 2.8 min on 4 vCPUs (AMD EPYC).", "r²SCAN+rVV10 single point with Berry-phase polarisation, 6 runs (16 atoms, 196 k-points): 30 to 40 s each on 16 vCPUs, summing to 3.5 min.", "Together these used 2.0 vCPU-hours."]}}